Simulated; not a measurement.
{"formula": "BaMg(CO3)2", "space_group": "R-3c", "property": "Seebeck coefficient against doping and temperature", "of": {"carriers": "electrons"}, "method": {"name": "Boltzmann equation at a constant relaxation time, on r²SCAN's bands with spin–orbit coupling", "program": "The DFT code and BoltzTraP2 26.3.1", "known_error": "In our only tests with gaps over 1 eV in r²SCAN, on three oxides and TiCoSb, whose gaps reach 2.2 eV, it fell short of all 14 measured coefficients, typically by a third. Our checks add no k-points between the lines that a note describes, so a value can occasionally be off by several times what they show, above all where many bands cross near an edge, as in a supercell."}, "notes": ["Each mass is that of one parabolic band with as many electrons and the same conductivity or Seebeck coefficient.", "The values without an axis are for grains of all orientations side by side.", "While one sign of carrier conducts, the coefficient depends on how the relaxation time changes with energy, and not on its length. The second set of values has scattering in proportion to the density of states, which in doped crystals missed measurements by more, nearly always falling short, and sometimes had the wrong sign.", "Doping only moves the Fermi level in the static crystal's bands, which is crude at 10²¹ per cm³. Phonon drag and polarons are left out, and whether the crystal can be so doped or so heated isn't calculated.", "The remaining notes are on the crystal's structure and ground state.", "The gap in r²SCAN is typically 20 to 30% too narrow, by our tests."], "structure": {"cell": {"a": 5.025, "c": 33.491}, "sites": [["Ba", "6a", 0, 0, 0.25], ["Mg", "6b", 0, 0, 0], ["C", "12c", 0, 0, 0.1306], ["O", "36f", 0.0418, 0.482, 0.2962]], "relaxed_in": "r²SCAN", "starting_structure": "a calculated one from the Materials Project"}, "values": {"net_doping_per_cm3": [1e+18, 1e+19, 1e+20, 1e+21], "seebeck_coefficient_microvolt_per_K": {"300 K": [-505, -310, -142, -46], "600 K": [-617, -420, -233, -87], "900 K": [-680, -482, -289, -122]}, "seebeck_coefficient_with_scattering_by_density_of_states_microvolt_per_K": {"300 K": [-448, -254, -84, -23], "600 K": [-542, -345, -161, -45], "900 K": [-603, -405, -215, -68]}, "seebeck_coefficient_by_axis_microvolt_per_K": {"a": {"300 K": [-507, -312, -145, -49], "600 K": [-624, -426, -240, -94], "900 K": [-689, -491, -298, -131]}, "c": {"300 K": [-502, -307, -137, -40], "600 K": [-608, -411, -223, -74], "900 K": [-666, -468, -275, -106]}}, "conductivity_over_relaxation_time_1e18_per_ohm_m_s": {"300 K": [0.028, 0.28, 2.7, 25], "600 K": [0.027, 0.27, 2.6, 24], "900 K": [0.025, 0.25, 2.5, 23]}, "conductivity_over_relaxation_time_by_axis_1e18_per_ohm_m_s": {"a": {"300 K": [0.023, 0.23, 2.3, 23], "600 K": [0.023, 0.23, 2.3, 23], "900 K": [0.023, 0.23, 2.3, 22]}, "c": {"300 K": [0.036, 0.36, 3.5, 28], "600 K": [0.033, 0.33, 3.2, 26], "900 K": [0.03, 0.3, 2.9, 24]}}, "fermi_level_above_the_conduction_band_bottom_eV": {"300 K": [-0.08, -0.02, 0.06, 0.26], "600 K": [-0.23, -0.11, 0.03, 0.25], "900 K": [-0.4, -0.22, -0.03, 0.23]}, "conductivity_mass_in_electron_masses": {"300 K": [1.0, 1.0, 1.0, 1.1], "600 K": [1.1, 1.1, 1.1, 1.2], "900 K": [1.1, 1.1, 1.1, 1.2]}, "seebeck_mass_in_electron_masses": {"300 K": [1.1, 1.1, 1.2, 1.5], "600 K": [1.3, 1.3, 1.4, 1.5], "900 K": [1.4, 1.4, 1.4, 1.5]}, "highest_power_factor_over_relaxation_time_1e10_W_per_m_K2_s": {"300 K": 6.6, "600 K": 20, "900 K": 34}, "doping_at_that_power_factor_per_cm3": {"300 K": 4e+20, "600 K": 5e+20, "900 K": 7e+20}, "seebeck_coefficient_at_that_power_factor_microvolt_per_K": {"300 K": -83, "600 K": -125, "900 K": -141}, "with_a_coefficient_of_at_least_100_microvolt_per_K": {"highest_power_factor_over_relaxation_time_1e10_W_per_m_K2_s": {"300 K": 6.4}, "doping_at_that_power_factor_per_cm3": {"300 K": 2e+20}, "seebeck_coefficient_at_that_power_factor_microvolt_per_K": {"300 K": -101}}, "gap_of_these_bands_eV": 4.99}, "ground_state": {"method": "r²SCAN", "program": "dft", "energy_above_hull_meV_per_atom": 1, "magnetic_order": "none"}, "notes_on_the_results": {"notes": ["The bands have a gap of 4.99 eV, against a gap of 4.98 eV without spin–orbit coupling.", "Within 0.3 eV of their bottom, the conduction bands have minima at Γ (one valley) and at Γ (one valley, 0.10 eV higher).", "The sums count the calculated bands' states within 1.2 eV of the band edges, with BoltzTraP2's limit on the Fermi function's argument (fd._FD_XMAX) set to 60. For the second set, our script finds the mean squared velocity at each energy in bins of 0.005 meV, on up to eight randomly shifted k-meshes.", "BoltzTraP2 interpolated the bands from 271 k-points that symmetry leaves distinct, and misses further points near the edges by about 2 meV. The crystal's lattice planes lie up to 11.2 Å apart, so each k-point near a band edge was put on a line of 16 across the zone, at right angles to those planes. As a check, the sums were repeated with lines of half as many, and with a Fourier series that is smoother from one line to the next, each time with other random shifts. That changes the given tables of Seebeck coefficients and conductivities by 3% or less, with a coefficient's size taken as at least 86 μV/K and at most 500.", "The highest power factor is sought among the dopings of 10¹⁷ to 10²¹ per cm³ that give the coefficient the carriers' own sign, and leave the Fermi level within 0.5 eV of the gap. At 300 K its coefficient is under 100 μV/K in size, so the carriers' own conduction of heat would leave a poor thermoelectric."]}, "run_times": {"this_property": ["r²SCAN+SOC single point with band energies, 2 runs (20 atoms, 49 k-points): 16 s (bands at 28 k-points) and 20 s (bands at 43 k-points) on 16 vCPUs (AMD EPYC).", "r²SCAN+SOC single point with band energies (20 atoms, 49 k-points, bands at 230 k-points): 86 s on 16 vCPUs (Intel Xeon).", "BoltzTraP2, band interpolation and Boltzmann transport, 3 runs (20 atoms, 9 bands): from 14 s (139 irreducible k-points) to 19 s (271 irreducible k-points) on 4 vCPUs (AMD EPYC), summing to 50 s.", "BoltzTraP2, band interpolation and search for valleys (20 atoms, 9 bands, 47 irreducible k-points): 3 s on 4 vCPUs (AMD EPYC).", "Together these used 36 vCPU-minutes."]}}